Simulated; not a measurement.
{"formula": "LiNiO2", "space_group": "P2_1/c", "property": "refractive index and optical absorption", "method": {"name": "r²SCAN+U by independent particles, moved to HSE06's gap, without excitons, local fields, phonons or spin–orbit coupling", "program": "dft", "known_error": "We have no test on magnets, and in our tests on 54 other crystals with direct gaps over 1.2 eV, it missed the refractive index measured below the gap by 3% on average."}, "notes": ["The onsets share the error of HSE06's gap. In our tests on 44 magnetic insulators of 3d metals, HSE06 missed the measured gap, mostly an edge of absorption, by 0.7 eV on average, and was usually too wide.", "The remaining notes are on the crystal's structure and ground state.", "In our tests on oxides, the gap in r²SCAN with a U missed measured ones by 0.5 eV on average, and was about as often too wide as too narrow.", "r²SCAN+U can choose the wrong magnetic order, or give one to a crystal that really has none."], "caution": "Some of these results are doubtful; see the notes after them.", "structure": {"cell": {"a": 4.926, "b": 2.919, "c": 4.887, "beta": 107.5}, "sites": [["Li", "2a", 0, 0, 0], ["Ni", "2d", 0.5, 0, 0.5], ["O", "4e", 0.2758, 0.0506, 0.753]], "relaxed_in": "r²SCAN+U (U = 2.4 eV on Ni)", "starting_structure": "a calculated one from the Open Quantum Materials Database"}, "values": {"refractive_index_at_long_wavelengths": 2.42, "electronic_permittivity": 5.85, "refractive_index_at_589_nm": 2.69, "refractive_index_at_589_nm_by_polarisation": {"at 29° from a": 2.49, "at 11° from b": 2.67, "at 9° from c": 2.9}, "birefringence_at_long_wavelengths": 0.33, "birefringence_at_589_nm": 0.41, "abbe_number": null, "onset_of_direct_absorption_at_1_per_μm_eV": 2.62, "onset_above_band_gap_eV": 0.45, "onset_of_direct_absorption_at_10_per_μm_eV": 2.69, "direct_absorption_at_589_nm_per_μm": 0, "efficiency_of_an_ideal_solar_cell_0.5_μm_thick_by_direct_absorption_percent": 8.1}, "ground_state": {"method": "r²SCAN+U", "program": "dft", "energy_above_hull_meV_per_atom": 4, "magnetic_order": "antiferromagnetic"}, "notes_on_the_results": {"notes": ["Every transition is moved up by 1.53 eV, which makes the least direct gap 2.62 eV, as in HSE06. The band gap in HSE06 is 2.17 eV, and without phonons nothing is absorbed between the two.", "The transition across r²SCAN+U's least direct gap is weak: its Kane energy 2|p|²/m is 0.06 eV, as a mean over polarisations. No transition at that point up to 3.0 eV higher has a mean Kane energy of 1 eV. But absorption is strong just above that gap, so the transition across the least direct gap doesn't describe the edge.", "The polarisations' onsets lie close together: their spread, from where one reaches 1 per μm to where all do, is 0.02 eV.", "Up to 10 eV, the mean ε₂, smoothed by 0.1 eV, has peaks of 6.0 at 2.9 eV, 6.5 at 3.9 eV and 8.3 at 5.7 eV.", "The mean index rises by 0.4638 from 656 to 486 nm, for an Abbe number of 3.6, which doesn't count, since the crystal absorbs at or near those wavelengths.", "Sunlight (AM1.5G) offers 11.1 mA/cm² above the band gap of 2.17 eV, of which a film 500 nm thick on a mirror, with no reflection at its front, absorbs 4.8 by direct transitions. With only the radiative loss of a perfect absorber with that gap, a film's efficiency would be 8.1%. With so indirect a gap a real film also absorbs with a phonon's help, as silicon does, and could be far more efficient. That is as uncertain as the absorption near the edge.", "The shift exceeds the gap that it corrects, so the strength of the absorption near the edge is uncertain. Where that absorption is strong, the index is uncertain too, even at long wavelengths. In a magnet one shift for all transitions is crude, and those within an ion's own shell, which colour many such crystals, are missing."]}, "run_times": {"this_property": ["HSE06 single point with band energies (16 atoms, 60 k-points, bands at 10 k-points, spin-polarised): 58 s on 16 vCPUs (Intel Xeon).", "r²SCAN+U single point with independent-particle optics (16 atoms, 300 k-points, 150-point k-mesh for the optics, 122 bands, k·p interpolation between the k-points, spin-polarised): 77 s on 16 vCPUs (Intel Xeon).", "r²SCAN+U single point with independent-particle optics (16 atoms, 300 k-points, 1 k-point for the optics, 40 empty bands, spin-polarised): 67 s on 16 vCPUs (Intel Xeon).", "Together these used 54 vCPU-minutes."]}}